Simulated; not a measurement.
{"formula": "Ba2PuTaO6", "space_group": "C2/m", "property": "refractive index and optical absorption", "method": {"name": "r²SCAN by independent particles, moved to HSE06's gap, without excitons, local fields, phonons or spin–orbit coupling", "program": "dft", "known_error": "We have no test on magnets, and in our tests on 54 other crystals with direct gaps over 1.2 eV, it missed the refractive index measured below the gap by 3% on average."}, "notes": ["Spin–orbit coupling, which is left out, splits a partly filled f shell, and may change the gap and this spectrum markedly.", "The onsets share the error of HSE06's gap. We have no test on such magnets, and in our tests on four magnetic dioxides of actinides HSE06 missed the measured gap by 0.3 eV on average.", "The remaining notes are on the crystal's structure and ground state.", "A partly filled 5f shell has several states in r²SCAN, and a calculation can end in one that is up to 0.1 eV per atom above the lowest, with another gap and another ranking of the magnetic orders.", "r²SCAN puts the filled 5f levels of plutonium too high and the empty ones too low, so the real gap may be much wider than r²SCAN's, as it was by 1.5 to 2 eV in our tests of three dioxides.", "With spin–orbit coupling a gap in r²SCAN is usually too narrow, so it needn't be nearer the real one than the gap without.", "r²SCAN can choose the wrong magnetic order, or give one to a crystal that really has none."], "caution": "Some of these results are doubtful; see the notes after them.", "structure": {"cell": {"a": 10.438, "b": 6.041, "c": 6.115, "beta": 125.36}, "sites": [["Ba", "4i", 0.2482, 0, 0.7446], ["Pu", "2a", 0, 0, 0], ["Ta", "2d", 0, 0.5, 0.5], ["O", "4i", 0.2691, 0, 0.2105], ["O", "8j", 0.0319, 0.2665, 0.3036]], "relaxed_in": "r²SCAN", "starting_structure": "a calculated one from the Open Quantum Materials Database"}, "values": {"refractive_index_at_long_wavelengths": 2.13, "electronic_permittivity": 4.53, "refractive_index_at_589_nm": 2.25, "refractive_index_at_589_nm_by_polarisation": {"at 37° from b": 2.18, "at 51° from a": 2.27, "at 38° from c": 2.3}, "birefringence_at_long_wavelengths": 0.071, "birefringence_at_589_nm": 0.123, "abbe_number": null, "onset_of_direct_absorption_at_1_per_μm_eV": 2.66, "onset_above_band_gap_eV": 0.1, "onset_of_direct_absorption_at_10_per_μm_eV": 2.84, "direct_absorption_at_589_nm_per_μm": 0, "efficiency_of_an_ideal_solar_cell_0.5_μm_thick_by_direct_absorption_percent": 9.5}, "ground_state": {"method": "r²SCAN", "program": "dft", "energy_above_hull_meV_per_atom": 0, "magnetic_order": "antiferromagnetic"}, "notes_on_the_results": {"notes": ["Every transition is moved up by 1.39 eV, which makes the least direct gap 2.59 eV, as in HSE06. The band gap in HSE06 is 2.56 eV, and without phonons nothing is absorbed between the two.", "The transition across r²SCAN's least direct gap is forbidden or nearly so: its Kane energy 2|p|²/m is under 0.01 eV. No transition at that point up to 3.0 eV higher has a mean Kane energy of 1 eV.", "Some polarisation reaches 1 per μm at 2.62 eV, and at 2.74 eV all of them do, a spread of 0.11 eV. The first polarisation lies at 24° from a and the last at 61° from c, 86° apart.", "Up to 10 eV, the mean ε₂, smoothed by 0.1 eV, has peaks of 2.4 at 3.0 eV, 0.79 at 5.0 eV, 6.3 at 7.4 eV and 5.2 at 8.5 eV.", "The mean index rises by 0.1908 from 656 to 486 nm, for an Abbe number of 6.5, which doesn't count, since the crystal absorbs at or near those wavelengths.", "Sunlight (AM1.5G) offers 5.5 mA/cm² above the band gap of 2.56 eV, of which a film 500 nm thick on a mirror, with no reflection at its front, absorbs 4.6. With only the radiative loss of a perfect absorber with that gap, a film's efficiency would be 9.5%. That is as uncertain as the absorption near the edge.", "The shift exceeds the gap that it corrects, so the strength of the absorption near the edge is uncertain. Where that absorption is strong, the index is uncertain too, even at long wavelengths. In a magnet one shift for all transitions is crude, and those within an ion's own shell, which colour many such crystals, are missing. Its magnetic order, with its orbitals, has less symmetry than the given structure, and so adds to any difference between polarisations. Domains, or warmth, would average that part out. With Pu, spin–orbit coupling could lower the edge by anything from almost nothing to about 1.2 eV, and no value from this spectrum is corrected for that. If p, d or f levels of Pu form a band edge, spin–orbit coupling mixes them, which can brighten a weak or forbidden transition, though not one that parity forbids, and can shrink the spread between polarisations. r²SCAN misplaces the f levels of Pu, so the transitions from or to them are unreliable.", "The remaining notes are on the crystal's structure and ground state.", "The ground state's moments on plutonium are the spins alone, without the orbital moments that spin–orbit coupling brings. The real moments on plutonium, and their order, may be quite different, or they may vanish.", "In its magnetic order, a distortion strains the crystal by up to 0.4%, which is averaged out in the structure that is given."]}, "run_times": {"this_property": ["HSE06 single point with band energies, 2 runs (20 atoms, 24 k-points, bands at 5 k-points, spin-polarised): 11 to 12 min each on 16 vCPUs (Intel Xeon).", "PBEsol+U single point, 2 runs (20 atoms, 12 k-points, spin-polarised): 28 to 78 s each on 4 vCPUs (Intel Xeon).", "PBEsol+U search for the lowest filling of the orbitals (20 atoms, 12 k-points, spin-polarised, light settings): 1.9 min on 4 vCPUs (AMD EPYC).", "r²SCAN single point with independent-particle optics, 2 runs (20 atoms, 108 k-points, spin-polarised): 3.1 min (1 k-point for the optics, 81 empty bands) and 35 min (119 empty bands, k·p interpolation between the k-points) on 16 vCPUs (Intel Xeon).", "Together these used 17 vCPU-hours."]}}